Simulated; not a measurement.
{"formula": "AgMoO2(PO4)", "space_group": "P2_1/c", "property": "band gap", "method": {"name": "HSE06, without phonons or spin–orbit coupling, but for the values that name the coupling", "program": "dft", "known_error": "In our tests on 25 oxides of early transition metals to which it gave 2 to 4 eV, HSE06 missed the measured gap, mostly an edge of absorption, by 0.4 eV on average, and was usually too wide."}, "notes": ["Coordinates of k are in the reciprocal axes of the conventional cell."], "structure": {"cell": {"a": 6.346, "b": 11.924, "c": 13.408, "beta": 115.66}, "sites": [["Ag", "4e", 0.0829, 0.213, 0.1255], ["Ag", "4e", 0.3725, 0.7019, 0.8587], ["Mo", "4e", 0.1438, 0.1014, 0.8851], ["Mo", "4e", 0.3759, 0.6019, 0.1311], ["P", "4e", 0.1897, 0.1129, 0.4356], ["P", "4e", 0.3663, 0.5414, 0.6233], ["O", "4e", 0.0373, 0.1644, 0.7556], ["O", "4e", 0.0626, 0.5683, 0.1208], ["O", "4e", 0.1072, 0.9613, 0.8581], ["O", "4e", 0.1492, 0.6164, 0.5959], ["O", "4e", 0.1957, 0.2374, 0.4656], ["O", "4e", 0.2741, 0.6752, 0.0078], ["O", "4e", 0.2918, 0.0704, 0.0624], ["O", "4e", 0.2955, 0.096, 0.3526], ["O", "4e", 0.3342, 0.0509, 0.5429], ["O", "4e", 0.444, 0.7037, 0.2316], ["O", "4e", 0.4765, 0.1083, 0.9174], ["O", "4e", 0.4961, 0.5248, 0.7476]], "relaxed_in": "r²SCAN", "starting_structure": "a calculated one from the Materials Project"}, "values": {"band_gap_eV": 3.36, "gap_type": "direct", "valence_top_at": "zone-boundary point k = (0.5, 0, 0)", "conduction_bottom_at": "zone-boundary point k = (0.5, 0, 0)", "least_direct_gap_eV": 3.36, "band_gap_with_spin_orbit_eV": 3.3}, "ground_state": {"method": "r²SCAN", "program": "dft", "energy_above_hull_meV_per_atom": 0, "band_gap_eV": 2.18, "magnetic_order": "none"}, "notes_on_the_results": {"notes": ["The gap with spin–orbit coupling is HSE06's, less the 0.06 eV that the coupling takes from the gap in r²SCAN on this structure."]}, "run_times": {"this_property": ["HSE06 single point with band energies (72 atoms, 6 k-points, bands at 6 k-points): 61 s on 32 vCPUs (AMD EPYC).", "r²SCAN+SOC single point with band energies (72 atoms, 12 k-points, with a search for the band edges over many further k-points): 89 s on 16 vCPUs (AMD EPYC).", "Together these used 56 vCPU-minutes.", "Of these, the runs added for a study of the band edges with spin–orbit coupling (methods run: r²SCAN+SOC) used 24 vCPU-minutes.", "A calculation may also rest on runs that weren't added for it."]}}